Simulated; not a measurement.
{"formula": "Cu3TaTe4", "space_group": "P-43m", "property": "dielectric response", "method": {"name": "r²SCAN perturbation theory for the field, and r²SCAN+rVV10 finite displacements for the vibrations, at 0 K", "program": "dft", "known_error": "In our tests against measurements, in r²SCAN, electronic permittivities over 5, in transition metals' compounds, were typically 16% too high (12 crystals), and static ones under 20 in those compounds were 13% off (10, mostly measured at room temperature)."}, "notes": ["In our tests on crystals that have gaps under 1.5 eV and no Pb or Bi, the electronic permittivity was up to 40% off.", "Our six compounds of Cu had electronic permittivities 15 to 38% too high.", "The indices and the reflectance, at normal incidence, hold well below the gap and above the vibrations, and the polarisability is by Clausius and Mossotti's relation.", "Tensors have x along a and y in the plane of a and b, and a Born tensor is that of the atom at its site's listed position, with a row for each direction of the field.", "The listed frequencies are harmonic, at Γ and transverse, with each degenerate set given once. Stability away from Γ wasn't calculated.", "The static permittivity is for a cell that keeps its shape, so it leaves out any part from a piezoelectric strain.", "The values leave out spin–orbit coupling.", "The remaining notes are on the crystal's structure and ground state.", "r²SCAN+rVV10 puts Cu's and Ag's filled d levels too high, so such a compound's gap is typically 0.6 to 1.1 eV too narrow, and can close."], "structure": {"cell": {"a": 5.902}, "sites": [["Cu", "3c", 0, 0.5, 0.5], ["Ta", "1b", 0.5, 0.5, 0.5], ["Te", "4e", 0.2408, 0.2408, 0.2408]], "relaxed_in": "r²SCAN+rVV10", "starting_structure": "a calculated one from the Materials Project"}, "values": {"static_permittivity": 9.18, "electronic_permittivity": 8.86, "ionic_permittivity": 0.32, "refractive_index": 2.98, "principal_refractive_indices": [2.977, 2.977, 2.977], "birefringence": 0.0, "reflectance_below_the_gap": 0.247, "electronic_polarisability_Å3_per_formula_unit": 35.5, "static_permittivity_tensor": [[9.18, 0, 0], [0, 9.18, 0], [0, 0, 9.18]], "electronic_permittivity_tensor": [[8.86, 0, 0], [0, 8.86, 0], [0, 0, 8.86]], "born_charges_e": [{"site": "Cu", "mean": 0.24, "tensor": [[0.28, 0, 0], [0, 0.21, 0], [0, 0, 0.21]]}, {"site": "Ta", "mean": 1.16}, {"site": "Te", "mean": -0.47, "tensor": [[-0.47, -0.56, -0.56], [-0.56, -0.47, -0.56], [-0.56, -0.56, -0.47]]}], "infrared_active_frequencies_cm-1": [93, 139, 172, 226], "permittivity_that_each_adds": [0.15, 0.03, 0.0, 0.13], "other_optical_frequencies_cm-1": [64, 135, 169, 181], "highest_polar_longitudinal_frequency_cm-1": 228}, "ground_state": {"method": "r²SCAN+rVV10", "program": "dft", "energy_above_hull_meV_per_atom": 0, "magnetic_order": "none"}, "notes_on_the_results": {"notes": ["Of the 0.32 that the ions add to the mean permittivity, 0.15 comes from the vibration at 93 cm⁻¹ (kinetic energy 62% Te, 23% Ta and 15% Cu), 0.13 from that at 226 cm⁻¹ (48% Te, 39% Ta and 13% Cu) and 0.03 from that at 139 cm⁻¹ (82% Cu and 16% Ta). The polar vibrations' mean frequency, weighted by what each adds and taken over inverse squares, is 120 cm⁻¹.", "The lowest optical vibration's kinetic energy is 63% Te and 37% Cu, and the highest one's 48% Te, 39% Ta and 13% Cu."]}, "run_times": {"this_property": ["r²SCAN+rVV10 finite-difference Γ-point phonons with their ground state (8 atoms, 5×5×5 k-mesh): 53 s on 16 vCPUs (AMD EPYC).", "r²SCAN DFPT permittivity and Born charges with their ground state (8 atoms, 5×5×5 k-mesh, 10×10×10 k-mesh for the field's response in a reduced basis): 5.5 min on 4 vCPUs (AMD EPYC).", "Together these used 36 vCPU-minutes."]}}